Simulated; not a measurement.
{"formula": "LiNbO3", "space_group": "C2/c", "property": "electronic permittivity and Born charges", "method": {"name": "HSE06 perturbation theory, with the ions held, on the structure from r²SCAN", "program": "dft", "known_error": "In our tests of HSE06 on 19 crystals without moments, the electronic permittivity was typically 2% from the measured one, and at worst 35% too low."}, "notes": ["The indices and the reflectance, at normal incidence, hold well below the gap and above the vibrations, and the polarisability is by Clausius and Mossotti's relation. A single permittivity is a mean over directions, and the single index and the reflectance follow from the mean electronic permittivity. The principal indices are listed lowest first, and the birefringence is their spread.", "Tensors have x along a and y in the plane of a and b, and a Born tensor is that of the atom at its site's listed position, with a row for each direction of the field. An element's sites are numbered in the structure's order.", "The structure's stability wasn't tested in HSE06.", "The remaining notes are on the crystal's structure and ground state.", "In a wide-gap oxide of Ti, V, Nb, Ta, Mo or W, the gap in r²SCAN is typically 0 to 15% below the measured edge of absorption, by our tests."], "values": {"electronic_permittivity": 3.77, "refractive_index": 1.94, "principal_refractive_indices": [1.71, 2.026, 2.071], "birefringence": 0.361, "reflectance_below_the_gap": 0.103, "electronic_polarisability_Å3_per_formula_unit": 6.89, "electronic_permittivity_tensor": [[4.28, 0, -0.06], [0, 4.11, 0], [-0.06, 0, 2.93]], "born_charges_e": [{"site": "Li1", "mean": 1.22, "tensor": [[1.04, 0, -0.08], [0, 1.05, 0], [-0.21, 0, 1.56]]}, {"site": "Li2", "mean": 1.27, "tensor": [[0.88, 0, -0.02], [0, 1.33, 0], [0.2, 0, 1.61]]}, {"site": "Nb", "mean": 5.63, "tensor": [[7.15, 0.07, -0.03], [-0.1, 6.53, -0.1], [-0.12, -0.07, 3.21]]}, {"site": "O1", "mean": -2.32, "tensor": [[-3.47, 1.14, -0.03], [1.16, -1.73, -0.31], [0.02, -0.32, -1.75]]}, {"site": "O2", "mean": -2.27, "tensor": [[-3.38, -1.26, -0.1], [-1.33, -2.1, 0.53], [-0.09, 0.49, -1.33]]}, {"site": "O3", "mean": -2.29, "tensor": [[-1.26, -0.26, 0.21], [-0.11, -3.89, 0.3], [0.2, 0.19, -1.72]]}]}, "measured": ["Measured on LiNbO3 (R3c): electronic permittivity 4.5 (single crystal, at 1060 nm, square of refractive index at 1.06 um).", "Measured on LiNbO3 (R3c): refractive index 2.29 (at 633 nm, zero field).", "Measured on LiNbO3 (R3c): refractive index 2.21 (at 1550 nm).", "Measured on LiNbO3 (trigonal, R3c): refractive index 2.286 (at 633 nm).", "Measured on LiNbO3 (R3c): size of the birefringence 0.086 (single crystal, at 633 nm).", "Measured on LiNbO3 (R3c): size of the birefringence 0.0919 (single crystal, at 600 nm)."], "structure": {"cell": {"a": 5.592, "b": 8.769, "c": 9.816, "beta": 93.44}, "sites": [["Li", "4e", 0, 0.1309, 0.25], ["Li", "4e", 0, 0.7483, 0.25], ["Nb", "8f", 0.2508, 0.4268, 0.0136], ["O", "8f", 0.0616, 0.0455, 0.6172], ["O", "8f", 0.079, 0.4212, 0.6007], ["O", "8f", 0.194, 0.2493, 0.1245]], "relaxed_in": "r²SCAN", "starting_structure": "a calculated one from the Materials Project"}, "ground_state": {"method": "r²SCAN", "program": "dft", "energy_above_hull_meV_per_atom": 54, "magnetic_order": "none"}, "notes_on_the_results": {"notes": ["The remaining notes are on the crystal's structure and ground state.", "The crystal lies 54 meV per atom above another structure of this formula, a measured one (COD 2101175) in space group R3c."]}, "run_times": {"this_property": ["HSE06 single point (20 atoms, 12 k-points): 16 s on 16 vCPUs (Intel Xeon).", "HSE06 DFPT permittivity and Born charges with their ground state (20 atoms, 12 k-points, further k-points of its own for the field's response): 95 s on 16 vCPUs (Intel Xeon).", "Together these used 30 vCPU-minutes."]}}